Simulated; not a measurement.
{"formula": "BaTi2F10", "space_group": "C2/c", "property": "point defect", "of": {"defect": "interstitial H"}, "method": {"name": "DD-RSH-CAM supercell at one k-point, with the atoms held where r²SCAN left them after a search in PBEsol, and corrected for its size", "program": "Our DFT code for the hybrid's energies, with VASP 6.6.1 for the search and the defect's orbitals, our DFT code for the band gap and the permittivities, and pydefect 0.10.1 for the correction", "known_error": "This sort of defect wasn't checked systematically, but donors' levels deeper than 0.1 eV were 0.4 eV from measured ones on average, and anion vacancies' 0.2 eV. Those checks against measurement, and any on this hybrid's levels in the notes, took its energies from VASP, and weren't repeated with our DFT code's, which are used here."}, "notes": ["Charges from +1 to −1 were calculated, in a supercell of 78 atoms whose images lie 10.9 Å apart. There, at one mean-value k-point, away from Γ, VASP relaxed eleven defect structures with PBEsol, and then, with r²SCAN, the best at each charge that the defect held. A relaxation stops, often at its first step in the second functional, once it is predicted to gain under 4 meV more in the first or 8 meV in the second, and that gain is counted. One that runs out of steps may have up to 50 meV left. The size correction (after Kumagai and Oba) uses a static permittivity of 9.0 to 12.4 by axis.", "Only its likeliest places were calculated, so a lower one may have been missed. Only the nearest neighbours are listed, so longer bonds may be left out.", "The remaining notes are on the crystal's structure and ground state.", "The gap of a halide in r²SCAN is typically 25 to 35% too narrow, by our tests."], "caution": "Some of these results are doubtful; see the notes after them.", "structure": {"cell": {"a": 6.016, "b": 14.763, "c": 8.387, "beta": 107.08}, "sites": [["Ba", "4e", 0, 0.0763, 0.25], ["Ti", "8f", 0.1936, 0.343, 0.1061], ["F", "4e", 0, 0.294, 0.25], ["F", "4e", 0, 0.8026, 0.25], ["F", "8f", 0.0814, 0.3607, 0.552], ["F", "8f", 0.1621, 0.208, 0.0757], ["F", "8f", 0.1835, 0.059, 0.9854], ["F", "8f", 0.2258, 0.4294, 0.2674]], "relaxed_in": "r²SCAN", "starting_structure": "a guess, made by putting other elements into another crystal's structure, and relaxing or resizing it with learned potentials"}, "values": {"host_band_gap_eV": 9.82, "stable_charges": [1, 0], "transition_levels": [{"charges": "+1/0", "above_valence_band_eV": 7.34, "below_conduction_band_eV": 2.48}]}, "ground_state": {"method": "r²SCAN", "program": "our DFT code", "energy_above_hull_meV_per_atom": 32, "magnetic_order": "none"}, "notes_on_the_results": {"notes": ["VASP then ran DD-RSH-CAM on three of the defect's structures and on the perfect cell, with the atoms held. Those are the states that were stable in r²SCAN or might become so, and the hybrid hasn't tested any other charge. The valence-band top is the perfect cell's highest level, moved by r²SCAN's step from its k-point to the true top, and the gap of 9.8 eV is DD-RSH-CAM's by our DFT code. DD-RSH-CAM's share of exact exchange falls from 100% at short range to 38% at long range, which is the inverse of the crystal's electronic permittivity, and is half way between at 0.3 Å. Where a band edge is made of d levels whose shell isn't full, DD-RSH-CAM's gap can be far too wide: by 1 to 3 eV in the monoxides from MnO to NiO (Liu et al., 2020, J. Phys.: Condens. Matter 32, 015502). In our tests it is 0.7 eV too wide in TiO₂, whose shell is empty, and in LiCoO₂, whose cobalt has no moment, it is 6.5 eV where HSE06 gives 4.2. Our DFT code then ran each of VASP's DD-RSH-CAM supercells again, with its own PAW files, starting from VASP's spins, and sought no other spin. The hybrid's energies and forces, the potentials for its size corrections and the perfect cell's levels are all our DFT code's. VASP's runs give only the shapes and heights of the defect's orbitals, which decide whether a state counts, and the atoms' shares of the spin.", "As the Fermi level rises through the gap, the defect's charge goes from +1 to 0. (+1/0) lies 7.34 eV above the valence-band top and 2.48 eV below the conduction-band bottom. No negative state was found to be stable in the gap (though the crossing (0/−1) lies only 0.01 eV inside the conduction band).", "Counting from the valence-band top, the study from r²SCAN's energies, in HSE06's gap of 6.2 eV, has (+1/0) at 5.17 eV. That puts (+1/0) 1.03 eV below HSE06's conduction-band bottom. That study's figures are by VASP.", "At a charge of +1, it has 1 F at 1.03 Å. At a charge of 0, with one unpaired electron and 97% of the atoms' spin on one Ti, it has 1 F at 1.04 Å.", "At a charge of 0, DD-RSH-CAM leaves a force of 2.3 eV/Å, net of any in the perfect cell, on an atom, so that state might gain up to some tenths of an eV by relaxing."]}, "run_times": {"this_property": ["Our DFT code, r²SCAN DFPT permittivity and Born charges with their ground state (26 atoms, 40 k-points, further k-points of its own for the field's response): 17 s on 16 vCPUs (AMD EPYC).", "Our DFT code, RPA@r²SCAN dielectric matrix at one q-point with its ground state (26 atoms, 3 k-points, 1,485 empty bands, 150 eV screening cutoff): 27 s on 16 vCPUs (AMD EPYC).", "Our DFT code, DD-RSH-CAM single point (26 atoms, 20 k-points): 92 s on 16 vCPUs (Intel Xeon).", "Our DFT code, DD-RSH-CAM's screened stand-in single point with band energies (26 atoms, 20 k-points, bands at 2 k-points): 64 s on 16 vCPUs (AMD EPYC).", "Our DFT code, r²SCAN single point (26 atoms, 40 k-points): 16 s on 4 vCPUs (Intel Xeon).", "Our DFT code, HSE06 single point with band energies (26 atoms, 20 k-points, bands at 2 k-points): 2.2 min on 16 vCPUs (Intel Xeon).", "Our DFT code, r²SCAN single point with band energies (26 atoms, 60 k-points, bands at 4 k-points): 6 s on 16 vCPUs (AMD EPYC).", "Our DFT code, r²SCAN DFPT Γ-point phonons, permittivity and Born charges with their ground state (26 atoms, 40 k-points, further k-points of its own for the field's response): 66 s on 16 vCPUs (AMD EPYC).", "pydefect, finite-size charge corrections, 15 runs: 2 to 5 s each on 4 vCPUs, summing to 41 s.", "Our DFT code, DD-RSH-CAM single point of a supercell, 4 runs (1 k-point): from 2.9 min (79 atoms) to 42 min (79 atoms, spin-polarised) on 4 vCPUs (Intel Xeon), summing to 52 min.", "Its runs, timed or not, include those on the perfect crystal, and the semilocal search for the defect's structures."]}}